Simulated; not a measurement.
{"what": "Modifying a surface, as before an etch: added H, on bare Mo(110)", "coverage": "6 H atoms in the cell, which is 7.2 per nm², or 1/2 for each (1×1) cell of the unreconstructed face", "series": "The coverage changes, through 1, 3, 4, 6, 9, 12, 18 and 24 in the cell.", "method": "Plane-wave PAW DFT in our DFT code, with a smooth cutoff centred on 570 eV, a shifted 4×4 mesh, a dipole correction, and Gaussian smearing of 0.2 eV, extrapolated to zero. Slabs and gases were relaxed in r²SCAN+rVV10. RPBE and rev-vdW-DF2 are single points on the r²SCAN+rVV10 structures and lattice, and of those only rev-vdW-DF2 has dispersion. The cell keeps the untreated lattice, so a modified layer can be strained. Energies have no zero-point, thermal or spin–orbit terms, and none is a barrier. Each slab's energy had a search for lower electronic states, spin-polarised ones included. Each gas is the lowest of a few shapes, in each functional's own lowest spin, which needn't be the measured ground state.", "starting_surface": "Mo₆₀, over 83.9 Å². The slab was cut from the bulk crystal, with 5 atomic layers. The lowest 2 are held at the bulk's places.", "search": "Basin hopping with short anneals, on the learned potentials PET-MAD-XS and PET-MAD-S (1.6), which have no spin, tried 10,857 structures, with the added atoms on the surface, in its bonds and beneath it. The lowest structures with other added elements were also tried here, first on a learned potential. The surface's own atoms could move, but none was added or lost. A structure didn't count if a molecule had come off (but for a hydride that hydrogen bonds hold), if two like added atoms had bonded, if one lay among the held atoms, or if it stood over 6 Å above the starting top. DFT calculated 17 of them and relaxed 15, with PET-MAD-S choosing the optimiser's steps. DFT ranked them without spin, apart from the few that had a search for lower states. The lowest in this cell needn't be the real surface's form, nor one that it can reach.", "known_errors": "This kind's check against measurements passed for structures, and missed for energies and levels. In r²SCAN+rVV10, 25 bond lengths of adatoms on metals, Si and Ge were off by a mean 1.3% (0.03 Å), and the commonest site was right in all 30 layers, though for I on Ni(100) the lowest structure was a rebuilt one, and not the measured overlayer. It overbound H, O, Cl and I on metals by a mean 12% of the bond to the free atom (0.41 eV in 14 cases, against a mark of 8%), and by 28% in the four with a halogen. On those 14, rev-vdW-DF2 erred by 12% and RPBE by 5%. They take the lowest calculated coverage, which can be below the measured one. In r²SCAN+rVV10, eight changes of a work function, ionisation energy or electron affinity were off by a mean 38% (0.51 eV, against a mark of 25%), and 11 of 12 measured signs were right. The largest error was 87% (2.6 eV), for O on diamond, where the search found a rebuilt layer that the real surface needn't have. Against nine measured enthalpies of reactions among main-group gases, the bare electronic energies were off by a mean 2% (0.16 eV) in r²SCAN+rVV10, 8% in RPBE, 5% in rev-vdW-DF2 and 2% in HSE06. Against four of tungsten's fluorides, which also lack spin–orbit coupling, r²SCAN+rVV10 overbound by a mean 7% (0.9 eV). Removal energies haven't been checked against measurements, and aren't etch rates. They can jump by several eV between coverages, with how well the hole heals. Of about 1,600 whose remaining atoms another calculation also reached, a fifth were over 10% lower with the rest in its lowest known form. RPBE's removal energies can be far below the others'. In one test each on Si, TiN and HfO₂, relaxing the slabs in RPBE at its own volume raised them by 1, 5 and 19% (up to 0.65 eV), which closed under a fifth of that difference. A second search, twice as hard and from another seed, ended over 0.05 eV a cell above or below the first in 3 of 78 plain overlayers, and in 33 of 76 rebuilt layers. Those 33 differed by a median 3% of the mean reaction energy (0.04 eV), and four by over 10%. On the same structures and one k-point, VASP differed from our DFT code by a mean 0.7% in both 173 reaction energies (0.01 eV) and 100 removal energies (0.03 eV). We relaxed two coverages of F on this face again in r²SCAN+rVV10, on a slab with two more free layers. That moved their mean energies from F₂ by under 1%, and their changes of the work function by at most 0.07 eV (3%).", "lowest_structure_in_r²SCAN+rVV10": "The added atoms lie on the surface, and break none of its back bonds.", "reaction_energies_eV (negative is downhill)": [{"reaction": "1/2 H₂(g) → H(surface)", "mean_from_the_starting_surface": {"r²SCAN+rVV10": -0.84, "RPBE": -0.61, "rev-vdW-DF2": -0.73}, "methods_on_its_sign": "they agree", "mean_from_4_to_6_in_the_cell": {"r²SCAN+rVV10": -0.86, "RPBE": -0.64, "rev-vdW-DF2": -0.76}}, {"reaction": "H(g) → H(surface)", "mean_from_the_starting_surface": {"r²SCAN+rVV10": -3.18, "RPBE": -2.89, "rev-vdW-DF2": -3.16}, "methods_on_its_sign": "they agree"}], "taking_off_an_atom": {"about": "The energy to take one atom of the surface into the gas, alone or with ligands from within 5 Å. PET-MAD-S ranked up to 12 unlike atoms that have enough within that reach, mostly with only their own and the nearest others, and DFT relaxed what the easiest of those left behind. That had no further search, so each value is an upper bound on its reaction's energy in this cell. A lone atom was taken from a modified site. Bonds and moves are net changes, since a like atom can drop into the hole. Only these products were tried.", "from_this_surface": [{"leaves_as": "Mo(g)", "its_unpaired_electrons_in_r²SCAN+rVV10": 6, "energy_eV": {"r²SCAN+rVV10": 7.66, "RPBE": 7.1, "rev-vdW-DF2": 8.32}, "methods_on_the_sign": "they agree", "bonds_cut": {"Mo–Mo": 6, "Mo–H": 2}, "atoms_tried": 2, "largest_move_of_the_rest_Å": 0.21}], "from_the_starting_surface": [{"leaves_as": "Mo(g)", "its_unpaired_electrons_in_r²SCAN+rVV10": 6, "energy_eV": {"r²SCAN+rVV10": 7.62, "RPBE": 7.07, "rev-vdW-DF2": 8.24}, "methods_on_the_sign": "they agree", "bonds_cut": {"Mo–Mo": 6}, "atoms_tried": 1, "largest_move_of_the_rest_Å": 0.08}]}, "the_modified_layer": {"about": "All in r²SCAN+rVV10, as means over each group. For the surface's own atoms, two numbers are the values before and after the modification. Bonds are judged by distance. A back bond joins two of the starting surface's atoms, other than H and terminal groups, and counts as broken once it's 25% longer or another atom has gone into it. ICOHP (more negative for a stronger covalent bond, and not a bond energy) and the bond order ICOBI come from our DFT code's own, still provisional projection, and compare only between bonds of the same elements. Bader's charges are left out where their basins are in doubt. Löwdin's depend on the projection, and show only trends.", "added_atoms": [{"atoms": "6 H, bonded to 3 Mo", "height_over_those_Å": 1.1, "Bader_charge_e": -0.49, "Löwdin_charge_e": -0.24, "H–Mo": {"length_Å": 1.992, "range_Å": [1.94, 2.02], "ICOHP_eV": -1.58, "ICOBI": 0.23}}], "lowest_and_highest_added_atom_over_the_starting_top_Å": [1.16, 1.16], "mean_distance_to_the_nearest_like_added_atom_Å": {"H": 3.18}, "the_surface's_atoms": [{"atoms": "9 Mo, bonded to 2 H of the added atoms", "rise_Å": 0.06, "Bader_charge_e": [-0.07, 0.24], "change_of_Löwdin_charge_e": 0.14, "back_bonds_an_atom": {"before": 6.0, "kept": 6.0}, "kept_back_bonds": {"to": "Mo", "length_Å": [2.695, 2.713], "ICOHP_eV": [-2.27, -2.07], "ICOBI": [0.627, 0.564]}}], "broken_back_bonds_in_the_cell": 0}, "levels_eV": {"work_function_before_and_after": {"r²SCAN+rVV10": [4.66, 4.72], "RPBE": [4.38, 4.5], "rev-vdW-DF2": [4.78, 4.88]}, "its_change": {"r²SCAN+rVV10": 0.06, "RPBE": 0.12, "rev-vdW-DF2": 0.1}}, "other_structures": {"others_that_r²SCAN+rVV10_relaxed_to_within_0.01_to_0.2_eV_a_cell": 8, "some_with_other_sites_or_bonds (which needn't be the next lowest)": [{"r²SCAN+rVV10_energy_above_this_one_eV_a_cell": 1.62, "added_atoms": "5 H bonded to 3 Mo; 1 H bonded to 4 Mo, with at least one of those over 0.6 Å above it. Broken bonds of the surface's own: 0."}]}, "structure": {"about": "Relaxed in r²SCAN+rVV10, in Cartesian Å, and without its 36 deepest atoms.", "cell": [[10.428, 0.0, 0.0], [-3.792, 8.044, 0.0], [0.0, 0.0, 28.0]], "added": ["H 6.43 4.79 11.96", "H 0.74 2.11 11.96", "H 1.69 7.47 11.96", "H -1.69 7.28 11.96", "H 3.05 4.59 11.96", "H 7.79 1.91 11.96"], "others": ["Mo -0.95 2.01 10.87", "Mo 0.00 7.37 10.87", "Mo 4.74 4.69 10.87", "Mo 1.90 3.35 10.87", "Mo 6.64 0.67 10.87", "Mo 7.58 6.03 10.87", "Mo 1.42 0.67 10.85", "Mo 2.37 6.03 10.85", "Mo 7.11 3.35 10.85", "Mo -0.47 4.69 10.78", "Mo 4.27 2.01 10.78", "Mo 5.21 7.37 10.77", "Mo 0.01 0.00 8.69", "Mo 3.79 6.70 8.69", "Mo 5.69 2.68 8.69", "Mo 8.53 4.02 8.69", "Mo 2.84 1.34 8.69", "Mo 0.95 5.37 8.69", "Mo 8.05 1.35 8.67", "Mo -1.43 6.71 8.67", "Mo 6.17 5.35 8.67", "Mo 3.31 4.03 8.67", "Mo 1.43 8.04 8.67", "Mo 0.48 2.67 8.67"]}, "run_times": ["r²SCAN+rVV10 relaxation of the starting surface in our DFT code, with other functionals' single points (60 atoms): 2,404 s on 16 vCPUs (AMD EPYC).", "r²SCAN+rVV10 relaxations of a gas in our DFT code, with other functionals' single points, 3 runs (1 to 2 atoms): 29 to 924 s each on 8 vCPUs (AMD EPYC).", "relaxations with the treatment undone, on the learned potential PET-MAD-S (1.6): 27 s on 32 vCPUs (AMD EPYC).", "r²SCAN+rVV10 relaxations of the surfaces that products leave behind, in our DFT code, with other functionals' single points, 2 runs (59 to 65 atoms): 1,392 to 1,406 s each on 32 vCPUs (AMD EPYC, Intel Xeon).", "basin hopping on the learned potentials PET-MAD-XS and PET-MAD-S (1.6), 2 runs (66 atoms): 838 to 901 s each on 16 vCPUs (AMD EPYC).", "r²SCAN+rVV10 relaxations of a coverage's candidates in our DFT code, with other functionals' single points, 2 runs (66 atoms): 2,604 to 4,259 s each on 32 vCPUs (AMD EPYC, Intel Xeon).", "relaxations with a learned potential, and not DFT (66 atoms): 2 s on one shared H100."]}